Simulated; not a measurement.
{"title": "GaCl(g) → GaCl*, on InSb(110)", "sort": "adsorption of a growth species", "process": "epitaxy on InSb from the vapour, or its doping, pretreatment or contamination", "equation": "GaCl(g) → GaCl*", "surface": "InSb(110): unreconstructed, and the face of cleavage rather than the usual one of growth. It is clean. In the equation, * marks a group on the surface.", "molecules": ["gallium monochloride"], "series": [{"series": "adsorption of a growth species, as the crystal changes (reaction: GaCl(g) → GaCl*; face: (110); cover: none)", "what_changes": "the crystal", "here": "InSb"}, {"series": "adsorption of a growth species, as the reaction changes (crystal: InSb; face: (110); cover: none)", "what_changes": "the reaction", "here": "GaCl(g) → GaCl*"}], "method": {"slab": "The slab has 5 atomic layers, and was built at the bulk's r²SCAN+rVV10 lattice constants. Its lowest layer is held, as is the underside's ending of H. The top's reconstruction and cover were chosen, and weren't tested against others. For this record DFT relaxed all but the 24 held atoms of the slab's 72 (In₃₀Sb₃₀H₁₂), in a periodic cell of 13.83 by 13.04 Å at 90° (1.80 nm²) that is 27.5 Å high.", "dft": "Plane-wave PAW DFT in our DFT code, with a cutoff of 510 eV (around which the plane waves fade out), a 2×2 mesh of k-points shifted from Γ by 0.5 and 0.5 of a step, Gaussian smearing of 0.02 eV and a dipole correction. Each gas is one molecule in a box, at the same cutoff. Structures were converged on r²SCAN+rVV10's own forces, to 0.03 eV/Å unless a doubt says otherwise, by our optimiser, in which a learned potential only chooses the next point. Each energy is then a single point with a search for lower electronic states, magnetic ones included. The values in HSE06-D3(BJ), rev-vdW-DF2, RPBE and ωB97M-V are such single points on r²SCAN+rVV10's structures, and not those methods' own minima or saddles. RPBE has no dispersion term, so can put a state that dispersion binds, as it does a large adsorbed molecule, far too high.", "search": "Where a state's sites or forms were searched, that was done with the potential PET-MAD (PET-MAD-S 1.6, learned from r²SCAN without spin), with D3(BJ) added. DFT relaxed the lowest few, and its lowest is given, passing over any that were seen to have split or swapped atoms. A lower form may exist."}, "known_errors": ["This sort of step hasn't been checked against measurements. Where 17 of our saddles' energies from the gas were set against experiments, mostly for small molecules on silicon and metals, r²SCAN+rVV10 was off by 0.38 eV on average (70% of their mean size), and too low in 16. On the same structures the error was 0.30 eV (55%) in rev-vdW-DF2, 0.28 eV (51%) in RPBE.", "On our structures, mostly of non-metals, VASP's single points repeated 133 of r²SCAN+rVV10's barriers to 0.008 eV on average (1% of their mean size), and 159 reaction energies to 0.012 eV (1%). A finer k-mesh moved such values by under 0.01 eV on average (under 1%), and by 0.17 eV at most.", "Energies are electronic ones, extrapolated to no smearing, with no zero-point, thermal or entropy terms and no spin–orbit coupling. They hold for this slab and coverage, and the slab's size wasn't varied for this case."], "values": [{"quantity": "adsorption energy", "definition": "The energy with the molecule in the lowest place that was found, less that of the surface and the molecule apart, so it's negative where it binds. No path from the gas was calculated.", "eV": {"r²SCAN+rVV10": -1.27, "HSE06-D3(BJ)": -1.35, "rev-vdW-DF2": -1.03, "RPBE": -0.42, "ωB97M-V": -1.01}, "agreement": "The slab's 4 methods with dispersion agree on the sign, and span 0.34 eV, or 27% of r²SCAN+rVV10's value. RPBE, without dispersion, has the same sign as r²SCAN+rVV10."}], "states": {"about": "All of these are r²SCAN+rVV10's, unless a key names another method. An atom's number is its place in the cell, and a bonded neighbour is any atom within about 1.3 times the sum of the covalent radii, which at a saddle can be a mere contact. A slab's gap and edges are those of the whole thin slab at its k-points, surface states and underside included, so they aren't the material's own. Those points omit Γ, so they can overstate even the slab's gap, and serve only to compare states. Where a molecule has no bound empty level, its LUMO is a state of its box. The dipole is the whole cell's, and is positive where its positive end is on top.", "each": [{"state": "the surface", "formula": "In₃₀Sb₃₀H₁₂", "forms_relaxed_by_dft": 1, "gap_eV": {"r²SCAN+rVV10": 1.44, "HSE06-D3(BJ)": 1.75}, "band_edges_from_the_vacuum_eV": {"r²SCAN+rVV10": {"highest_filled": -5.04, "lowest_empty": -3.59}, "HSE06-D3(BJ)": {"highest_filled": -5.16, "lowest_empty": -3.41}}, "dipole_e_Å": 0.25}, {"state": "GaCl in the gas", "formula": "GaCl", "bonded_neighbours_Å": {"Ga1": "Cl2 2.20", "Cl2": "Ga1 2.20"}, "bader_charges_e": {"Ga1": 0.65, "Cl2": -0.65}, "homo_lumo_gap_eV": {"r²SCAN+rVV10": 4.64, "HSE06-D3(BJ)": 5.15}}, {"state": "GaCl on the surface", "formula": "GaIn₃₀Sb₃₀H₁₂Cl", "forms_relaxed_by_dft": 4, "bonded_neighbours_Å": {"Ga73": "Cl74 2.40, Sb10 2.86, In7 2.99", "Cl74": "Ga73 2.40, In8 2.70"}, "bader_charges_e": {"Ga73": 0.48, "Cl74": -0.66}, "gap_eV": {"r²SCAN+rVV10": 1.33, "HSE06-D3(BJ)": 1.62}, "band_edges_from_the_vacuum_eV": {"r²SCAN+rVV10": {"highest_filled": -5.05, "lowest_empty": -3.72}, "HSE06-D3(BJ)": {"highest_filled": -5.17, "lowest_empty": -3.55}}, "dipole_e_Å": 0.22, "positions_Å": "In7 0.14 6.18 16.33; In8 4.58 6.11 16.34; Sb10 2.23 11.10 16.75; Ga73 1.67 8.42 17.59; Cl74 3.95 7.98 18.18"}]}, "run_times": ["relaxations with the learned potential PET-MAD and D3(BJ) (74 atoms): 78 s on 8 vCPUs (AMD EPYC).", "r²SCAN+rVV10 relaxation in our DFT code, with the learned potential PET-MAD choosing the steps, 5 runs (72 to 74 atoms): 102 to 235 s each on 16 vCPUs (AMD EPYC, Intel Xeon).", "r²SCAN+rVV10 single point in our DFT code, with a search for lower electronic states, 5 runs (72 to 74 atoms): 168 to 340 s each on 16 vCPUs (AMD EPYC, AMD EPYC 9755, Intel Xeon).", "rev-vdW-DF2 single point in our DFT code, with a search for lower electronic states, 2 runs (72 to 74 atoms): 121 to 126 s each on 16 vCPUs (AMD EPYC, Intel Xeon).", "RPBE single point in our DFT code, with a search for lower electronic states, 2 runs (72 to 74 atoms): 101 to 313 s each on 16 vCPUs (AMD EPYC).", "HSE06-D3(BJ) single point in our DFT code, with a search for lower electronic states, 2 runs (72 to 74 atoms): 29 s each on one H100.", "ωB97M-V single point in our DFT code, with a search for lower electronic states, 2 runs (72 to 74 atoms): 89 to 91 s each on one H100.", "r²SCAN+rVV10 relaxation of a molecule in our DFT code, with the learned potential PET-MAD choosing the steps (2 atoms): 15 s on 8 vCPUs (AMD EPYC).", "r²SCAN+rVV10 single point of a molecule in our DFT code, with a search for lower electronic states (2 atoms): 13 s on 8 vCPUs (AMD EPYC).", "rev-vdW-DF2 single point of a molecule in our DFT code, with a search for lower electronic states (2 atoms): 8 s on 8 vCPUs (AMD EPYC).", "RPBE single point of a molecule in our DFT code, with a search for lower electronic states (2 atoms): 5 s on 8 vCPUs (AMD EPYC).", "HSE06-D3(BJ) single point of a molecule in our DFT code, with a search for lower electronic states (2 atoms): 11 s on 8 vCPUs (AMD EPYC).", "ωB97M-V single point of a molecule in our DFT code, with a search for lower electronic states (2 atoms): 25 s on 8 vCPUs (AMD EPYC)."]}